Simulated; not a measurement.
{"formula": "BiScSe2", "space_group": "R-3m", "property": "electric field gradients and quadrupole couplings", "method": {"name": "r²SCAN+rVV10", "program": "dft", "known_error": "In our tests on 74 crystals, 83 quadrupole couplings of various elements lay typically 10% from the measured ones, and within 25% four times in five, though small ones can be far off."}, "notes": ["The gradients are for atoms at rest. Vzz is the tensor's principal value of largest size. A coupling is the size of eQVzz/h, for the isotope's tabulated quadrupole moment Q (Stone, IAEA, INDC(NDS)-0833, 2021, and for Bi arXiv:2503.19488). The gradients are calculated with harder PAW data than usual, which can change the gradients at elements other than Bi by about a tenth.", "Spin–orbit coupling is left out, which can move the gradients at and beside Bi. In our tests it moved some heavy elements' by next to nothing, and Bi's in Bi₂Se₃ by over half."], "caution": "Some of these results are doubtful; see the notes after them.", "values": {"sites": {"Bi": {"Vzz_1e21_V_per_m2": 64.5, "asymmetry": 0.0, "Vzz_axis": "along c (towards a neighbouring Se)", "isotope": "209Bi", "quadrupole_coupling_size_MHz": 659, "highest_NQR_line_MHz": 110}, "Sc": {"Vzz_1e21_V_per_m2": -1.02, "asymmetry": 0.0, "isotope": "45Sc", "quadrupole_coupling_size_MHz": 5.41, "highest_NQR_line_MHz": 1.16}, "Se": {"Vzz_1e21_V_per_m2": 13.9, "asymmetry": 0.0}}}, "structure": {"cell": {"a": 3.775, "c": 26.456}, "sites": [["Bi", "3a", 0, 0, 0], ["Sc", "3b", 0, 0, 0.5], ["Se", "6c", 0, 0, 0.1086]], "relaxed_in": "r²SCAN+rVV10", "starting_structure": "a calculated one from the Alexandria database"}, "ground_state": {"method": "r²SCAN+rVV10", "program": "dft", "energy_above_hull_meV_per_atom": 96, "magnetic_order": "none"}, "notes_on_the_results": {"notes": ["By Löwdin's projections, Bi's p orbital along the axis of Vzz holds 0.68 electrons, and the two across it 1.04 each on average. These counts move charge from anions to cations, so they compare only between sites with like neighbours, and to about 0.03 electron. In our tests such counts followed large changes of a gradient, but not always those of about 10%.", "At Sc and Se, a coarser mesh of k-points may change the gradient by up to a quarter, or by 0.04 × 10²¹ V/m² where it is small."]}, "run_times": {"this_property": ["r²SCAN+rVV10 single point with electric field gradients, 2 runs (4 atoms, 800 eV cutoff): 28 s (10,800 k-points) and 32 s (4,624 k-points) on 16 vCPUs (AMD EPYC).", "r²SCAN+rVV10 single point (4 atoms, 2,700 k-points): 11 s on 16 vCPUs (AMD EPYC).", "Together these used 19 vCPU-minutes."]}}